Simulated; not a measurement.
{"material": "amorphous SiO₂/largely crystalline HfO₂ with an oxide layer of 50% Li and 50% Sc", "family": "dipole layers between amorphous silica and largely crystalline hafnia", "design": {"dopant": "Sc", "codopant": "Li", "share": 50}, "added_cations_1e14_per_cm2": {"Li": 3.63, "Sc": 3.63}, "method": "Learned potentials made this structure. NEP89 quenched the two films, and PET-MAD relaxed them, and then, with every mass set to 25 u, melted the middle of the stack at 5000 K, held it at 3200 K for 4.5 ps, cooled it to 1400 K in 9 ps and then to 100 K, and relaxed it. r²SCAN at 500 eV (PAW, Γ point, dipole correction) then relaxed it for up to 12 steps, towards 0.12 eV/Å. Atoms tagged 0 stayed where the potentials put them, and those tagged 2 moved as one body. The undoped stacks' and crystalline oxides' values were calculated beforehand in the DFT code, with the same PAW files. A threshold shift is the vacuum step of a blank, which is the same stack with a layer of HfO₂, less this stack's.", "check_against_measurements": "This method missed its check: for six elements, differences between mean shifts were 0.32 V off, where 0.25 was allowed and predicting no change gives 0.44. That supports a large change's direction, and not its size. The other quantities are unchecked. No measured shift was compared for Li. Measured with Sc alone, in other stacks: −0.05 V for a whole film of its oxide, with fixed charge taken out (Adachi et al., ECS Transactions 11(4), 157, 2007).", "limits": "There is no silicon channel, gate metal or fixed charge, and the layer was put at the interface by hand. The potentials have no explicit long-range electrostatics. PET-MAD's energies favour large dipoles more than r²SCAN's do, so it probably exaggerates differences between layers. The slab's free faces can set its gap. The melt's height is fixed by an assumed volume for each oxide, which the added thickness mostly repeats.", "note": "This is one small glass. Its step scatters from glass to glass by 0.6 to 1.2 V, depending on the layer, so only the mean of many is a prediction. A state's shares are as the DFT code divides it among the atoms, and another division would give other shares.", "zero_of_the_shifts": "The blank only adds HfO₂ to HfO₂, which should shift nothing, yet its vacuum step lies 0.26 ± 0.05 V from that of the stack with no layer, for an unknown cause. So the zero of these shifts is unsure by about that much, and those from the blank were mostly more negative than the measured ones.", "threshold_shift_of_all_cells_V": {"mean": -0.654, "standard_error": 0.082, "cells": 128, "mean_from_the_stack_with_no_layer": -0.389}, "r2SCAN": {"vacuum_step_hafnia_less_silica_eV": -1.017, "slab_gap_eV": 4.414, "highest_filled_state_shares": {"O": 0.93, "Si": 0.01, "Hf": 0.02, "Li": 0.0, "Sc": 0.03}, "lowest_empty_state_shares": {"O": 0.4, "Si": 0.0, "Hf": 0.6, "Li": 0.0, "Sc": 0.01}, "threshold_shift_V": 0.243, "largest_force_left_eV_per_angstrom": 0.194, "dopants": {"Li": {"effective_coordination_number": 3.14, "oxygen_bond_angstrom": 1.995, "share_of_its_oxygens_on_Si": 0.64, "share_of_its_oxygens_on_Hf": 0.64}, "Sc": {"effective_coordination_number": 5.38, "oxygen_bond_angstrom": 2.101, "share_of_its_oxygens_on_Si": 0.37, "share_of_its_oxygens_on_Hf": 0.74}}, "Si_O_Si_bridges": 41, "oxygens_on_one_Si": 14, "O_O_bonds": 0}, "structure_from_the_learned_potentials": {"cell_angstrom": [10.5, 10.5, 28.0], "elements": "O O O O O O Si O O O O Si O Si O O O O O O Si Si O O O Si O O Si Si O O Si O O O Si Si O O O Si O Si O Si O O O O O Si Si Si O O Si Si O Si O Si O Si O O O Si O O O Si O O O Hf O O O Hf Hf Hf O O O Hf Hf O O O O O O O O O O O Hf O O Hf O Hf O Hf O O Hf Hf O O Hf O O Hf Hf Hf O O O O O Hf Hf Hf O O O O O O Hf O O O Hf Hf O O Hf Hf O O Li Sc O O O Sc Li O Sc O Li O Sc O O Li", "tags": "1000110101101101010001000110101111010011010010111001100011011011001000101211222212112122121222211111122121122121211221122221211112122112111222121111111111111111", "positions_angstrom": [[10.149, 6.315, 12.51], [0.661, 9.747, 8.325], [6.392, 0.08, 6.06], [7.056, 6.276, 7.95], [0.069, 3.799, 13.145], [6.729, 4.426, 10.036], [3.548, 4.322, 8.571], [2.026, 2.436, 13.689], [1.014, 5.761, 5.702], [1.785, 9.276, 10.789], [7.674, 6.906, 15.368], [2.032, 4.522, 6.001], [3.856, 7.38, 11.274], [6.9, 9.672, 10.102], [0.21, 8.219, 6.207], [8.571, 2.011, 9.578], [8.786, 9.761, 7.049], [3.577, 5.395, 9.738], [6.623, 9.384, 8.474], [3.448, 2.837, 9.219], [7.683, 5.137, 8.88], [5.392, 7.587, 11.806], [4.848, 4.446, 7.602], [6.923, 8.059, 6.124], [3.56, 4.6, 5.349], [10.437, 5.964, 9.668], [6.078, 6.144, 12.068], [0.083, 6.417, 8.113], [1.504, 10.293, 9.592], [8.781, 2.547, 8.074], [8.536, 10.004, 10.308], [2.495, 5.252, 12.141], [1.795, 9.514, 12.405], [3.113, 10.295, 12.934], [0.452, 0.403, 5.946], [8.248, 4.551, 12.18], [10.4, 6.648, 6.503], [6.131, 1.59, 6.627], [10.491, 4.558, 10.569], [8.88, 9.132, 16.589], [1.228, 3.154, 5.552], [9.849, 4.763, 12.084], [7.602, 1.926, 7.186], [0.953, 1.858, 6.513], [1.316, 6.685, 10.244], [5.069, 4.354, 5.995], [8.771, 6.065, 9.767], [6.389, 8.259, 10.719], [6.483, 3.802, 15.104], [2.431, 1.623, 7.122], [10.278, 2.245, 7.567], [9.356, 0.928, 10.567], [6.742, 4.757, 11.684], [3.51, 1.493, 8.314], [5.62, 2.829, 5.675], [5.017, 1.381, 7.78], [8.983, 7.763, 15.674], [5.264, 3.53, 14.034], [8.871, 6.285, 6.017], [2.761, 6.231, 10.879], [0.441, 0.928, 10.144], [7.275, 6.494, 6.358], [5.817, 3.642, 12.442], [0.481, 7.081, 13.68], [2.263, 4.556, 7.613], [8.531, 4.134, 7.942], [6.212, 0.319, 11.048], [10.399, 9.663, 6.879], [6.222, 5.468, 5.603], [3.064, 0.186, 9.124], [1.653, 8.012, 13.073], [7.186, 9.444, 6.939], [7.502, 1.331, 19.035], [4.038, 10.1, 22.639], [5.919, 9.09, 16.961], [9.224, 7.883, 18.603], [9.275, 2.454, 20.637], [7.535, 7.66, 22.593], [7.54, 10.103, 22.642], [5.786, 3.701, 22.221], [4.124, 10.373, 17.302], [7.537, 1.043, 21.116], [2.172, 4.146, 16.726], [0.643, 0.808, 15.272], [4.036, 2.407, 22.588], [2.092, 4.396, 13.827], [4.041, 6.288, 21.115], [9.288, 10.424, 20.828], [2.275, 6.686, 17.104], [4.035, 4.851, 22.647], [7.576, 9.114, 18.882], [2.281, 2.447, 20.636], [0.541, 4.847, 22.651], [9.283, 7.701, 20.636], [5.79, 10.424, 20.824], [5.865, 1.232, 17.031], [0.478, 6.518, 18.99], [9.948, 8.071, 14.441], [2.278, 2.636, 18.377], [7.267, 3.752, 18.077], [0.52, 3.826, 18.651], [5.79, 8.953, 22.214], [5.784, 2.451, 20.633], [3.835, 5.409, 17.236], [7.536, 4.852, 22.651], [9.194, 2.798, 18.345], [5.42, 8.412, 13.193], [0.531, 2.405, 22.592], [9.285, 3.702, 22.226], [5.836, 7.704, 18.489], [5.789, 5.172, 20.831], [4.028, 1.246, 18.999], [7.538, 6.291, 21.121], [9.35, 4.24, 16.772], [5.606, 6.26, 16.847], [2.291, 8.95, 22.214], [0.542, 6.285, 21.119], [7.478, 10.461, 17.412], [1.046, 5.935, 14.716], [2.297, 7.696, 20.629], [7.53, 2.409, 22.594], [4.045, 7.658, 22.587], [9.289, 5.175, 20.839], [2.152, 8.108, 18.528], [4.037, 1.038, 21.114], [0.56, 5.307, 17.248], [0.664, 1.341, 18.783], [6.946, 0.241, 14.272], [9.075, 1.266, 17.072], [0.546, 7.656, 22.586], [2.239, 9.547, 17.09], [2.289, 5.169, 20.829], [9.288, 8.954, 22.219], [4.075, 8.919, 18.734], [7.561, 6.554, 18.906], [0.539, 10.096, 22.645], [5.769, 2.536, 18.586], [5.169, 10.403, 13.557], [4.159, 3.77, 18.349], [2.286, 10.421, 20.825], [0.537, 1.037, 21.118], [2.287, 3.701, 22.221], [9.745, 6.878, 16.827], [5.79, 7.7, 20.629], [6.485, 1.776, 15.26], [2.612, 0.958, 14.838], [4.795, 1.976, 14.108], [0.318, 9.091, 18.627], [4.207, 10.163, 15.273], [7.424, 5.053, 16.413], [7.836, 0.273, 12.661], [4.034, 4.513, 14.492], [0.429, 0.11, 17.136], [9.074, 1.487, 12.044], [6.386, 2.13, 10.636], [0.537, 10.416, 12.77], [0.074, 1.656, 13.508], [4.1, 6.42, 18.972], [2.818, 1.523, 16.798], [5.989, 7.806, 15.27]]}, "structure_after_r2SCAN": {"cell_angstrom": [10.5, 10.5, 28.0], "elements": "O O O O O O Si O O O O Si O Si O O O O O O Si Si O O O Si O O Si Si O O Si O O O Si Si O O O Si O Si O Si O O O O O Si Si Si O O Si Si O Si O Si O Si O O O Si O O O Si O O O Hf O O O Hf Hf Hf O O O Hf Hf O O O O O O O O O O O Hf O O Hf O Hf O Hf O O Hf Hf O O Hf O O Hf Hf Hf O O O O O Hf Hf Hf O O O O O O Hf O O O Hf Hf O O Hf Hf O O Li Sc O O O Sc Li O Sc O Li O Sc O O Li", "tags": "1000110101101101010001000110101111010011010010111001100011011011001000101211222212112122121222211111122121122121211221122221211112122112111222121111111111111111", "positions_angstrom": [[10.126, 6.02, 12.224], [0.661, 9.747, 8.325], [6.392, 0.08, 6.06], [7.056, 6.276, 7.95], [0.167, 3.509, 12.882], [6.68, 4.406, 9.912], [3.548, 4.322, 8.571], [2.205, 2.087, 13.404], [1.014, 5.761, 5.702], [1.801, 9.01, 10.578], [7.649, 6.667, 14.966], [2.032, 4.522, 6.001], [3.933, 7.195, 11.348], [6.93, 9.471, 10.099], [0.21, 8.219, 6.207], [8.656, 1.894, 9.577], [8.786, 9.761, 7.049], [3.666, 5.364, 9.742], [6.623, 9.384, 8.474], [3.448, 2.837, 9.219], [7.683, 5.137, 8.88], [5.511, 7.356, 11.746], [4.848, 4.446, 7.602], [6.923, 8.059, 6.124], [3.56, 4.6, 5.349], [10.478, 5.847, 9.622], [6.243, 5.947, 12.063], [0.083, 6.417, 8.113], [1.543, 10.215, 9.569], [8.781, 2.547, 8.074], [8.576, 9.781, 10.147], [2.566, 5.029, 12.147], [2.083, 9.123, 12.16], [3.463, 9.867, 12.499], [0.452, 0.403, 5.946], [8.319, 4.133, 11.935], [10.4, 6.648, 6.503], [6.131, 1.59, 6.627], [10.528, 4.319, 10.307], [8.958, 8.846, 16.143], [1.228, 3.154, 5.552], [9.907, 4.455, 11.83], [7.602, 1.926, 7.186], [0.953, 1.858, 6.513], [1.374, 6.47, 10.246], [5.069, 4.354, 5.995], [8.811, 5.988, 9.79], [6.423, 8.005, 10.572], [6.66, 3.581, 14.88], [2.431, 1.623, 7.122], [10.278, 2.245, 7.567], [9.328, 0.692, 10.49], [6.81, 4.567, 11.533], [3.51, 1.493, 8.314], [5.62, 2.829, 5.675], [5.017, 1.381, 7.78], [8.975, 7.477, 15.235], [5.444, 3.286, 13.847], [8.871, 6.285, 6.017], [2.814, 6.055, 10.933], [0.467, 0.755, 10.3], [7.275, 6.494, 6.358], [5.898, 3.442, 12.246], [0.498, 6.774, 13.366], [2.263, 4.556, 7.613], [8.531, 4.134, 7.942], [6.297, -0.004, 11.225], [10.399, 9.663, 6.879], [6.222, 5.468, 5.603], [3.064, 0.186, 9.124], [1.745, 7.641, 12.809], [7.186, 9.444, 6.939], [7.38, 0.873, 18.532], [3.969, 9.652, 22.134], [5.75, 8.728, 16.502], [9.155, 7.547, 18.132], [9.205, 2.006, 20.133], [7.465, 7.212, 22.089], [7.471, 9.655, 22.137], [5.716, 3.254, 21.717], [4.012, 10.015, 16.858], [7.468, 0.595, 20.612], [2.098, 3.84, 15.966], [0.422, 0.739, 14.958], [3.967, 1.96, 22.084], [2.159, 4.008, 13.797], [3.971, 5.84, 20.611], [9.218, 9.976, 20.323], [2.281, 6.3, 16.643], [3.966, 4.403, 22.142], [7.489, 8.687, 18.284], [2.211, 2.0, 20.132], [0.472, 4.399, 22.146], [9.213, 7.254, 20.131], [5.72, 9.977, 20.32], [5.736, 0.916, 16.56], [0.433, 6.121, 18.49], [9.922, 7.852, 13.984], [2.236, 2.19, 17.924], [7.256, 3.381, 17.755], [0.588, 3.431, 18.082], [5.721, 8.505, 21.709], [5.714, 2.003, 20.129], [3.827, 5.011, 16.682], [7.466, 4.404, 22.146], [9.165, 2.422, 17.902], [5.661, 8.174, 13.115], [0.462, 1.957, 22.087], [9.215, 3.254, 21.721], [5.737, 7.336, 17.999], [5.72, 4.724, 20.327], [3.946, 0.855, 18.526], [7.468, 5.843, 20.617], [9.297, 3.925, 16.398], [5.553, 5.961, 16.369], [2.222, 8.502, 21.709], [0.472, 5.837, 20.614], [7.345, 10.096, 16.763], [0.922, 5.638, 14.439], [2.227, 7.249, 20.125], [7.461, 1.961, 22.089], [3.975, 7.21, 22.082], [9.22, 4.727, 20.334], [2.062, 7.722, 18.039], [3.968, 0.591, 20.609], [0.531, 4.971, 16.721], [0.545, 0.942, 18.344], [7.118, -0.234, 14.501], [8.943, 0.962, 16.611], [0.477, 7.208, 22.081], [2.105, 9.16, 16.539], [2.22, 4.722, 20.324], [9.219, 8.506, 21.714], [3.946, 8.522, 18.265], [7.518, 6.11, 18.298], [0.47, 9.649, 22.14], [5.731, 2.162, 18.108], [5.407, 10.183, 13.332], [4.059, 3.348, 17.768], [2.216, 9.974, 20.32], [0.467, 0.589, 20.614], [2.218, 3.253, 21.717], [9.711, 6.548, 16.357], [5.721, 7.252, 20.125], [6.783, 1.618, 15.022], [2.428, 0.358, 14.386], [5.211, 1.688, 13.79], [0.262, 8.721, 18.213], [4.152, 9.905, 14.866], [7.47, 4.887, 16.274], [8.601, -0.547, 13.346], [4.172, 4.181, 14.368], [0.275, -0.25, 16.704], [8.993, 1.023, 12.05], [7.028, 1.746, 11.59], [1.019, 10.112, 12.852], [0.221, 1.459, 13.154], [4.088, 5.973, 18.483], [2.67, 1.121, 16.333], [5.935, 7.419, 14.902]]}, "run_times": ["melt and quench of 2 cells with the learned potential PET-MAD, 64 runs (160 atoms): 2,253 to 5,041 s each on 4 vCPUs (AMD EPYC, Intel Xeon).", "r²SCAN relaxation, 128 runs (160 atoms): 98 to 742 s each on 16 vCPUs (AMD EPYC, Intel Xeon).", "HSE06 single point, 4 runs (160 atoms): 437 to 565 s each on 16 vCPUs (AMD EPYC)."]}